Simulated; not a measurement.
{"formula": "Sr2Ag(BO3)2", "space_group": "C2/m", "property": "electronic permittivity and Born charges", "method": {"name": "HSE06 perturbation theory, with the ions held, on the structure from r²SCAN, in its magnetic order and averaged over that order's domains", "program": "dft", "known_error": "In our tests of HSE06 on 15 magnetic insulators, beside four in which it gave no value or didn't finish, the electronic permittivity was typically 6% from the measured one, and no crystal's mean error was much over 10%, except in two compounds of Eu, whose values were 20 and 51% too high, but no tested crystal had a moment on a 4d or 5d metal."}, "notes": ["The indices and the reflectance, at normal incidence, hold well below the gap and above the vibrations, and the polarisability is by Clausius and Mossotti's relation. A single permittivity is a mean over directions, and the single index and the reflectance follow from the mean electronic permittivity. The principal indices are listed lowest first, and the birefringence is their spread.", "Tensors have x along a and y in the plane of a and b, and a Born tensor is that of the atom at its site's listed position, with a row for each direction of the field. An element's sites are numbered in the structure's order.", "The structure's stability wasn't tested in HSE06.", "The remaining notes are on the crystal's structure and ground state.", "r²SCAN can choose the wrong magnetic order, or give one to a crystal that really has none."], "caution": "Some of these results are doubtful; see the notes after them.", "values": {"electronic_permittivity": 4.08, "refractive_index": 2.02, "principal_refractive_indices": [1.743, 1.888, 2.372], "birefringence": 0.63, "reflectance_below_the_gap": 0.114, "electronic_polarisability_Å3_per_formula_unit": 16.8, "electronic_permittivity_tensor": [[3.05, 0, -0.1], [0, 5.63, 0], [-0.1, 0, 3.55]], "born_charges_e": [{"site": "Ag", "mean": 1.82, "tensor": [[1.04, 0, -0.15], [0, 2.33, 0], [-0.28, 0, 2.1]]}, {"site": "Sr", "mean": 2.55, "tensor": [[2.55, 0, 0.06], [0, 2.37, 0], [0.12, 0, 2.73]]}, {"site": "B", "mean": 2.22, "tensor": [[2.53, 0, 0.73], [0, 3.65, 0], [-0.11, 0, 0.48]]}, {"site": "O1", "mean": -1.87, "tensor": [[-2.33, 0, -0.53], [0, -1.81, 0], [-0.09, 0, -1.48]]}, {"site": "O2", "mean": -1.9, "tensor": [[-1.63, 0.35, -0.1], [0.55, -2.68, -0.19], [0.11, -0.01, -1.39]]}]}, "structure": {"cell": {"a": 9.93, "b": 5.082, "c": 6.097, "beta": 115.68}, "sites": [["Ag", "2a", 0, 0, 0], ["Sr", "4i", 0.1996, 0, 0.7], ["B", "4i", 0.4793, 0, 0.2474], ["O", "4i", 0.3291, 0, 0.1569], ["O", "8j", 0.0641, 0.27, 0.2985]], "relaxed_in": "r²SCAN", "starting_structure": "a calculated one, made by putting other elements into a structure from the Materials Project or the Crystallography Open Database and relaxing it with the learned potential PET-OMat"}, "ground_state": {"method": "r²SCAN", "program": "dft", "energy_above_hull_meV_per_atom": 13, "magnetic_order": "antiferromagnetic"}, "notes_on_the_results": {"notes": ["Where the gap without exact exchange is narrow or closed, as it is here, HSE06's electronic permittivity can be far off.", "The remaining notes are on the crystal's structure and ground state.", "Without a U, the gap in r²SCAN of a compound with moments on an open d shell can be several times too narrow."]}, "run_times": {"this_property": ["HSE06 single point (22 atoms, 36 k-points, spin-polarised): 59 s on 16 vCPUs (AMD EPYC).", "HSE06 DFPT permittivity and Born charges with their ground state (22 atoms, 36 k-points, further k-points of its own for the field's response, spin-polarised): 6.7 min on 32 vCPUs (Intel Xeon).", "Together these used 3.8 vCPU-hours."]}}